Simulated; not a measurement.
{"formula": "C13H10Cl2N2PdS", "space_group": "P-1", "property": "electric field gradients and quadrupole couplings", "method": {"name": "r²SCAN+rVV10", "program": "dft", "known_error": "In our tests on 74 crystals, 83 quadrupole couplings of various elements lay typically 10% from the measured ones, and within 25% four times in five, though small ones can be far off."}, "notes": ["The gradients are for atoms at rest. Vzz is the tensor's principal value of largest size. A coupling is the size of eQVzz/h, for the isotope's tabulated quadrupole moment Q (Stone, IAEA, INDC(NDS)-0833, 2021). A site's number counts its element's sites in the structure's order.", "Our tests had no ²H, and no ¹⁴N in a molecule. Where water or a CH₃, NH₃ or NH₄ group turns, a measured coupling is an average, and can be far smaller."], "caution": "Some of these results are doubtful; see the notes after them.", "structure": {"cell": {"a": 7.151, "b": 8.648, "c": 11.021, "alpha": 105.06, "beta": 92.83, "gamma": 96.59}, "sites": [["N", "2i", 0.2247, 0.0881, 0.0074], ["N", "2i", 0.266, 0.9444, 0.9716], ["H", "2i", 0.0844, 0.4449, 0.3623], ["H", "2i", 0.0894, 0.4602, 0.8413], ["H", "2i", 0.1406, 0.3704, 0.135], ["H", "2i", 0.179, 0.9699, 0.3845], ["H", "2i", 0.2311, 0.3703, 0.9359], ["H", "2i", 0.2623, 0.0942, 0.7865], ["H", "2i", 0.2902, 0.3665, 0.7809], ["H", "2i", 0.3322, 0.9744, 0.5664], ["H", "2i", 0.41, 0.6951, 0.5019], ["H", "2i", 0.4378, 0.5394, 0.6615], ["Pd", "2i", 0.2784, 0.8125, 0.0935], ["C", "2i", 0.1151, 0.325, 0.3159], ["C", "2i", 0.1286, 0.2104, 0.3831], ["C", "2i", 0.1446, 0.2826, 0.1891], ["C", "2i", 0.1706, 0.055, 0.3284], ["C", "2i", 0.1882, 0.1281, 0.1323], ["C", "2i", 0.2019, 0.012, 0.2022], ["C", "2i", 0.2313, 0.4362, 0.8639], ["C", "2i", 0.3006, 0.9734, 0.7576], ["C", "2i", 0.3087, 0.884, 0.8464], ["C", "2i", 0.3379, 0.9047, 0.6349], ["C", "2i", 0.3594, 0.7273, 0.8113], ["C", "2i", 0.3829, 0.7475, 0.599], ["C", "2i", 0.3961, 0.6595, 0.6874], ["S", "2i", 0.3909, 0.6212, 0.9278], ["Cl", "2i", 0.0928, 0.2624, 0.5424], ["Cl", "2i", 0.3049, 0.6844, 0.2515]], "relaxed_in": "r²SCAN+rVV10", "starting_structure": "a measured one from the Crystallography Open Database"}, "values": {"sites": {"N1": {"Vzz_1e21_V_per_m2": -10.9, "asymmetry": 0.1, "isotope": "14N", "quadrupole_coupling_size_MHz": 5.37, "highest_NQR_line_MHz": 4.15}, "N2": {"Vzz_1e21_V_per_m2": -3.98, "asymmetry": 0.51, "isotope": "14N", "quadrupole_coupling_size_MHz": 1.97, "highest_NQR_line_MHz": 1.73}, "H1": {"Vzz_1e21_V_per_m2": 2.86, "asymmetry": 0.07, "isotope": "2H", "quadrupole_coupling_size_MHz": 0.197, "highest_NQR_line_MHz": 0.152}, "H2": {"Vzz_1e21_V_per_m2": 2.79, "asymmetry": 0.03, "isotope": "2H", "quadrupole_coupling_size_MHz": 0.193, "highest_NQR_line_MHz": 0.146}, "H3": {"Vzz_1e21_V_per_m2": 2.89, "asymmetry": 0.06, "isotope": "2H", "quadrupole_coupling_size_MHz": 0.199, "highest_NQR_line_MHz": 0.153}, "H4": {"Vzz_1e21_V_per_m2": 2.86, "asymmetry": 0.05, "isotope": "2H", "quadrupole_coupling_size_MHz": 0.198, "highest_NQR_line_MHz": 0.151}, "H5": {"Vzz_1e21_V_per_m2": 2.75, "asymmetry": 0.04, "isotope": "2H", "quadrupole_coupling_size_MHz": 0.19, "highest_NQR_line_MHz": 0.144}, "H6": {"Vzz_1e21_V_per_m2": 2.91, "asymmetry": 0.05, "isotope": "2H", "quadrupole_coupling_size_MHz": 0.201, "highest_NQR_line_MHz": 0.153}, "H7": {"Vzz_1e21_V_per_m2": 2.76, "asymmetry": 0.05, "isotope": "2H", "quadrupole_coupling_size_MHz": 0.19, "highest_NQR_line_MHz": 0.145}, "H8": {"Vzz_1e21_V_per_m2": 2.9, "asymmetry": 0.05, "isotope": "2H", "quadrupole_coupling_size_MHz": 0.2, "highest_NQR_line_MHz": 0.153}, "H9": {"Vzz_1e21_V_per_m2": 2.83, "asymmetry": 0.05, "isotope": "2H", "quadrupole_coupling_size_MHz": 0.196, "highest_NQR_line_MHz": 0.15}, "H10": {"Vzz_1e21_V_per_m2": 2.85, "asymmetry": 0.08, "isotope": "2H", "quadrupole_coupling_size_MHz": 0.197, "highest_NQR_line_MHz": 0.151}, "Pd": {"Vzz_1e21_V_per_m2": null}, "C1": {"Vzz_1e21_V_per_m2": 2.29, "asymmetry": 0.32}, "C2": {"Vzz_1e21_V_per_m2": -3.82, "asymmetry": 0.49}, "C3": {"Vzz_1e21_V_per_m2": 3.23, "asymmetry": 0.11}, "C4": {"Vzz_1e21_V_per_m2": 2.48, "asymmetry": 0.5}, "C5": {"Vzz_1e21_V_per_m2": -2.21, "asymmetry": 0.25}, "C6": {"Vzz_1e21_V_per_m2": 3.51, "asymmetry": 0.34}, "C7": {"Vzz_1e21_V_per_m2": 3.19, "asymmetry": 0.04}, "C8": {"Vzz_1e21_V_per_m2": 2.99, "asymmetry": 0.32}, "C9": {"Vzz_1e21_V_per_m2": -2.42, "asymmetry": 0.08}, "C10": {"Vzz_1e21_V_per_m2": 3.08, "asymmetry": 0.05}, "C11": {"Vzz_1e21_V_per_m2": -2.44, "asymmetry": 0.27}, "C12": {"Vzz_1e21_V_per_m2": 3.36, "asymmetry": 0.05}, "C13": {"Vzz_1e21_V_per_m2": 2.78, "asymmetry": 0.2}, "S": {"Vzz_1e21_V_per_m2": -21.1, "asymmetry": 0.69, "isotope": "33S", "quadrupole_coupling_size_MHz": 35.4, "highest_NQR_line_MHz": 19.0}, "Cl1": {"Vzz_1e21_V_per_m2": 33.6, "asymmetry": 0.16, "Vzz_axis": "towards a neighbouring C", "isotope": "35Cl", "quadrupole_coupling_size_MHz": 66.4, "highest_NQR_line_MHz": 33.4}, "Cl2": {"Vzz_1e21_V_per_m2": 15.6, "asymmetry": 0.38, "Vzz_axis": "towards a neighbouring Pd", "isotope": "35Cl", "quadrupole_coupling_size_MHz": 30.9, "highest_NQR_line_MHz": 15.8}}}, "ground_state": {"method": "r²SCAN+rVV10", "program": "dft", "energy_above_hull_meV_per_atom": 346, "magnetic_order": "none"}, "notes_on_the_results": {"notes": ["In 10²¹ V/m², Vzz comes out as −5.15 (asymmetry 0.86) at Pd. That isn't given as a value, since it's what is left of large parts that cancel, on which our codes have disagreed.", "By Löwdin's projections, Cl1's p orbital along the axis of Vzz holds 1.28 electrons, and the two across it 1.93 each on average; Cl2's p orbital along the axis of Vzz holds 1.69 electrons, and the two across it 1.95 each on average. These counts move charge from anions to cations, so they compare only between sites with like neighbours, and to about 0.03 electron. In our tests such counts followed large changes of a gradient, but not always those of about 10%.", "Where the asymmetry is near 1, Vzz's sign and axis say little.", "The remaining notes are on the crystal's structure and ground state.", "In our tests on crystals of molecules, so narrow a gap in r²SCAN+rVV10 was typically 25 to 40% narrower than HSE06's."]}, "run_times": {"this_property": ["r²SCAN+rVV10 single point with electric field gradients (58 atoms, 72 k-points): 18 s on 16 vCPUs (AMD EPYC).", "r²SCAN+rVV10 single point (58 atoms, 72 k-points): 68 s on 16 vCPUs (Intel Xeon).", "Together these used 23 vCPU-minutes."]}}